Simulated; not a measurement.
{"formula": "Mg4Ru2GeSi", "space_group": "P-6m2", "property": "plasma frequency and Fermi velocity", "method": {"name": "r²SCAN", "program": "The DFT code and BoltzTraP2 26.3.1", "known_error": "In our tests on 28 metals, its plasma frequencies missed the measured ones by 13% in the median and were mostly too high, most of all in the magnets Fe and FeSn, at 1.7 and 2.6 times the measured."}, "notes": ["BoltzTraP2 interpolated the bands from 768 irreducible k-points. The sums over the Fermi surface are at 300 K, without spin–orbit coupling. The plasma frequency is Drude's, unscreened. All electrons are taken to have one mean free path λ, which isn't calculated. Correlations that make electrons heavier are left out."], "structure": {"cell": {"a": 4.201, "c": 8.97}, "sites": [["Mg", "2g", 0, 0, 0.3352], ["Mg", "2h", "1/3", "2/3", 0.169], ["Ru", "1a", 0, 0, 0], ["Ru", "1d", "1/3", "2/3", 0.5], ["Ge", "1e", "2/3", "1/3", 0], ["Si", "1f", "2/3", "1/3", 0.5]], "relaxed_in": "r²SCAN", "starting_structure": "a calculated one from the Open Quantum Materials Database"}, "values": {"plasma_frequency_eV": 5.07, "rms_fermi_velocity_1e5_m_per_s": 5.54, "resistivity_times_mean_free_path_1e-16_ohm_m2": 11.8, "lowest_plasma_frequency_eV": 3.16, "highest_plasma_frequency_eV": 5.8, "resistivity_times_mean_free_path_along_best_axis_1e-16_ohm_m2": 10.2, "resistivity_times_mean_free_path_along_worst_axis_1e-16_ohm_m2": 17.6}, "ground_state": {"method": "r²SCAN", "program": "dft", "energy_above_hull_meV_per_atom": 66, "magnetic_order": "none"}, "notes_on_the_results": {"notes": ["The plasma frequency is 5.80 eV in the ab plane and 3.16 along c, with a root mean square of 5.07. On their own k-mesh, these sums have 0.55 states per eV and atom at the Fermi level.", "The resistivity times λ is 10.2 × 10⁻¹⁶ Ω m² in the ab plane and 17.6 along c, with a harmonic mean of 11.8."]}, "run_times": {"this_property": ["r²SCAN single point with band energies, 2 runs (8 atoms, 500 k-points): 19 s (bands at 64 k-points) and 24 s (bands at 150 k-points) on 4 vCPUs (AMD EPYC).", "r²SCAN single point with band energies, 5 runs (8 atoms, 500 k-points): from 9 s (bands at 312 k-points) to 17 s (bands at 768 k-points) on 16 vCPUs (AMD EPYC), summing to 68 s.", "BoltzTraP2, band interpolation and Boltzmann transport, 4 runs (8 atoms, 5 bands): from 8 s (64 irreducible k-points) to 11 s (768 irreducible k-points) on 4 vCPUs, summing to 37 s.", "Together these used 23 vCPU-minutes."]}}